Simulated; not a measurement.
{"step": "Ru(tmm)(CO)3* → Ru(CO)3* + tmm*", "covered_by": "H*, 20 in the cell, or 11.8 a nm²", "abbreviations": {"tmm": "trimethylenemethane, C4H6"}, "face": "Ru(10-15)", "about": "Part of a network of reactions for the thermal atomic layer deposition of Ru on itself. The slab was cut from the crystal at rev-vdW-DF2's lattice (a = 2.711, c = 4.276 Å), and is 7.2 Å thick, with its lowest 50% of atoms held. It has narrow (0001) terraces, between steps of both close-packed sorts. In rev-vdW-DF2's tests of this slab with Cl, CO and an adatom, a finer k-mesh than the energies' moved an energy of adsorption by up to 0.01 eV (0.6%), a wider cell (where the site was the same) by 0.01 eV (0.6%), and more held layers by 0.13 eV (7.0%), where the percentages are of those energies' mean size.", "method": "Plane-wave PAW DFT in our DFT code. rev-vdW-DF2 made the structures and vibrations, from starts that learned potentials proposed, and r²SCAN+rVV10, optB88-vdW and RPBE are single points on those structures. optB88-vdW is close kin to rev-vdW-DF2, so their agreement shows little. RPBE has no dispersion, so it binds large fragments too weakly, to the slab and to each other. A star marks what is adsorbed. Energies are electronic, with no zero-point energy unless they say so. PET-MAD ran with D3 dispersion. The slab is Ru100, with its lowest 50 atoms held, in a cell of 1.69 nm² by 25 Å, with a dipole correction. Its k-mesh is 2×2 shifted for structures and 2×2 shifted for energies, which are extrapolated from a Gaussian smearing of 0.2 eV. Each energy had a search for lower electronic states. rev-vdW-DF2's also tested for a magnet, and the other methods have spin only where it found one. In a bond or a structure the slab's atoms are marked (s) and the layer's (l), and z is from the slab's highest atom under the layer alone. Atoms count as bonded within 1.22 times the sum of their covalent radii plus 0.1 Å, and hollows of different stacking aren't told apart. Wavenumbers are with the slab held still, so by the reduced mass the stretch of a bond to one of its atoms is too low, by up to about half where that atom is much the lighter. The layer is held still too, so the stretch of a heavy atom's bond to one of its light atoms can be several times too low. The layer's copies are spectators, and whatever the equation names is added to them. Every structure has that same count, which stay whole on the slab but are arranged anew, and its energy is taken against the layer alone, as its own search arranged it, which needn't be the lowest way. What is added can squeeze the spectators into the rest of a small cell, which can cost more than on a wide face at this coverage. Only a metal atom that is added, bare or in a complex, may bond to spectators, and not if one of its ligands is their like. Any other bond to one counts as another species, and so as another step. Whether such a layer would form, or last at a process's temperature, isn't tested here. Each reactant and product is at its lowest found, in a cell of its own with the whole layer. But Ru(tmm)(CO)3* was sought by landing the free molecule, so a lower form may lie behind a barrier. A path may pass through such a form, and the values still count from the given one.", "the_layer_alone_in_rev-vdW-DF2": {"copies_by_their_bonds": {"H to 3 Ru": 10, "H to 2 Ru": 10}}, "search": "The learned potential PET-MAD began 32 scans, tried tops in 64 further arrangements of the spectators, and refined the lowest. Another search began from a low pose of Ru(tmm)(CO)3* that DFT had relaxed. DFT tried only the lowest few paths, and a lower one may exist. Moves between sites, of the spectators too, are taken to be faster than the step.", "known_errors": ["Against 15 barriers of small molecules on Ru, Rh, Ir and NiAl, derived from measurements (three are those of functionals that match molecular beams, one of them RPBE), the mean absolute error was 0.41 eV (46% of the mean size) in rev-vdW-DF2, 0.50 (55%) in r²SCAN+rVV10, 0.35 (39%) in optB88-vdW and 0.16 (18%) in RPBE. On average rev-vdW-DF2 put the 7 from the gas 0.56 eV (77%) too low, the 5 splittings on the surface 0.29 eV (31%) too low and the 3 recombinations 0.28 eV (22%) too high. In rev-vdW-DF2, 29 differences between them of over 0.2 eV (0.87 on average) were 58% off, and 86% had the right sign. So rev-vdW-DF2 missed our pass mark (0.2 eV and 25%, with differences under 50% off and 85% right in sign). RPBE met it. Trends between faces are barely tested. No measured case had a halogen, a precursor or a large ligand, or was on Mo or a silicide.", "In all 26 whole reactions that were checked against tabulated enthalpies (of metal halides, carbonyls and RuO₄), all four methods put the way from the gaseous precursor to the film too far uphill, by a mean 1.6 to 1.9 eV a molecule (47% to 57% of the mean size). Their spread doesn't show this error, and how it's shared among the steps is unknown.", "That check is of clean faces. Among spectators only two values were checked, water's binding among O on Ru and CO's barrier to burning among O on Rh (with 0.44 of a layer, against the measured 0.5), and the mean absolute error was 0.18 eV (20% of the mean size) in rev-vdW-DF2, 0.33 (37%) in r²SCAN+rVV10, 0.18 (21%) in optB88-vdW and 0.27 (30%) in RPBE. These are too few for a pass.", "A lower arrangement may exist. A fragment that is no step's reactant has seldom had such a start.", "Of 161 random states and tops on covered faces, a search twice as long from another seed found one lower by over 0.1 eV for 29 (18%), by 1.12 eV at most, and only a higher one for 25. It found one for 1 of the 2 that had none.", "In 14 random cases with no spin in the narrower cells, VASP's r²SCAN+rVV10 gave the saddles' heights over their two ends within 0.008 eV of this program's on average (1.0% of their mean size), and 0.04 eV at worst."], "outcome": "The top is a saddle that was converged on DFT's forces, with a negative curvature along its mode. DFT relaxations from its two sides gave the structures before and after it. Those could stop at 0.05 eV/Å, so either may be a shelf and no true minimum.", "top_above_the_reactants_eV": {"covered": {"r²SCAN+rVV10": 0.86, "RPBE": 0.86}, "clean": {"rev-vdW-DF2": 0.25, "r²SCAN+rVV10": 0.26, "optB88-vdW": 0.34, "RPBE": 0.19}}, "top_above_the_free_molecule_eV": {"covered": {"r²SCAN+rVV10": -3.27, "optB88-vdW": -2.29, "RPBE": 0.49, "signs": "differ, but only by RPBE's"}, "clean": {"rev-vdW-DF2": -4.52, "r²SCAN+rVV10": -5.17, "optB88-vdW": -4.24, "RPBE": -2.05}}, "rise_of_the_top_from_the_clean_face_eV": {"r²SCAN+rVV10": 1.89, "optB88-vdW": 1.95, "RPBE": 2.54, "signs": "agree"}, "entrance": "PET-MAD pressed the molecule through the layer onto the slab and lifted it off in several ways, and DFT relaxed only the highest point of the lowest one or two, with the height of its centre held and springs that keep its bonds from stretching far, which can raise it. A point whose layer then moved by over 0.8 Å is passed over, so the easiest way in may be lower. It lay 3.9 Å from the slab, and at -0.35 eV against the free molecule in rev-vdW-DF2. So no clear barrier over the gas was seen, but the potential may hide one further in.", "rates": {"about": "By transition-state theory, at kT/h over the highest in free energy of the top and the two sides, with no tunnelling, diffusion or count of equivalent paths. Where two fragments meet, a constant is per site, and is to be multiplied by both coverages. The adsorbate's atoms vibrate harmonically on a rigid slab, with imaginary modes and those under 50 cm⁻¹ raised to that, which understates the entropy of what is loosely bound. They leave out the layer's own vibrations and the entropy of its arrangements. The products apart have no energy here, so no rise to them is counted.", "°C": [200, 300, 400], "forward": {"rev-vdW-DF2_zero_point_change_to_the_top_eV": -0.07, "rev-vdW-DF2_prefactor_over_the_top_at_300_°C_per_s": "1.9e+13", "log10_rate_constant_per_s": {"rev-vdW-DF2": [5.4, 6.9, 7.9], "r²SCAN+rVV10": [4.8, 6.4, 7.5], "optB88-vdW": [5.5, 6.9, 7.9], "RPBE": [4.8, 6.3, 7.4], "range": [0.7, 0.6, 0.5], "range_without_RPBE": [0.7, 0.5, 0.4]}}, "from_the_gas": {"about": "Of an ideal gas that is trapped at every collision, and then either leaves or takes this step, on 15 sites a nm². It assumes a free way to where the path begins, which may be a ready hole in the layer, so the real chance may be orders of magnitude lower.", "collisions_per_site_and_s_at_10_Pa": [5200.0, 4700.0, 4400.0], "log10_chance_per_collision_if_the_way_in_is_free": {"rev-vdW-DF2": [0.0, 0.0, 0.0], "r²SCAN+rVV10": [0.0, 0.0, 0.0], "optB88-vdW": [0.0, 0.0, 0.0], "RPBE": [-10.6, -9.7, -9.1], "range": [10.6, 9.7, 9.1], "range_without_RPBE": [0.0, 0.0, 0.0]}}}, "in_rev-vdW-DF2": {"apart": {"Ru(tmm)(CO)3*": "Ru to 5 Ru; C to 1 Ru (×2); C to 2 Ru; O to 1 Ru; C to 4 Ru"}, "along_the_path": {"before": {"eV_against_the_top_on_the_structures_mesh": -0.75, "parting_Ru1–C2_Å": 2.18, "bonded": "Ru to 5 Ru; C to 1 Ru (×2); C to 2 Ru; O to 1 Ru; C to 4 Ru"}, "top": {"eV_against_the_top_on_the_structures_mesh": 0.0, "parting_Ru1–C2_Å": 2.4, "bonded": "Ru to 5 Ru; C to 1 Ru (×3); C to 2 Ru; O to 1 Ru; C to 4 Ru"}, "after": {"eV_against_the_top_on_the_structures_mesh": -0.52, "parting_Ru1–C2_Å": 3.52, "bonded": "Ru to 5 Ru; C to 1 Ru (×3); C to 2 Ru; O to 1 Ru; C to 4 Ru"}}, "at_the_top": {"bonds_to_the_slab_Å": {"Ru1–Ru(s)": [2.69, 2.75, 2.77, 2.8, 2.88], "C5–Ru(s)": [2.31], "C6–Ru(s)": [2.24], "C9–Ru(s)": [2.23], "C12–Ru(s)": [2.12, 2.45], "O13–Ru(s)": [2.26], "C16–Ru(s)": [2.09, 2.19, 2.22, 2.34]}, "own_bonds_Å": {"Ru1–C2": 2.4, "C2–C5": 1.46, "C5–C6": 1.42, "C5–C9": 1.48, "Ru1–C12": 1.92, "C12–O13": 1.23, "Ru1–C14": 1.92, "C14–O15": 1.15, "Ru1–O17": 2.32, "C16–O17": 1.26}, "bader_charge_e": -1.2, "bader_charges_e": {"Ru1": 0.54, "C2": -0.22, "C5": -0.07, "C6": -0.16, "C9": -0.18, "C12": 0.56, "O13": -1.09, "C14": 0.96, "O15": -1.09, "C16": 0.34, "O17": -1.07}, "work_function_eV": {"the_layer_alone": 5.53, "with_it": 5.15}, "wavenumbers_cm-1": "140i 55 63 87 104 112 130 145 165 166 222 251 283 307 324 327 343 363 370 377 391 409 416 425 465 518 542 602 634 761 833 876 905 983 988 1001 1037 1290 1307 1320 1398 1410 1441 1525 1986 2965 2987 3011 3031 3052 3094", "to_the_nearest_spectators_Å": ["H3–H(l) 2.15", "H8–H(l) 2.28", "O13–H(l) 2.50"]}}, "notes": ["The clean face's top is no saddle."], "doubts": ["Some of these results are doubtful; see the notes after them."], "notes_on_the_results": {"doubts": ["Ru(tmm)(CO)3* has a ligand that touches its Ru only by another atom than the usual C, which is 2.76 Å away.", "On PET-MAD 10 of 64 starts of Ru(tmm)(CO)3* on the clean face broke up, so it may split as it lands. Its state is only the lowest that stayed whole."]}, "run_times": ["a search for a fragment's layers with the learned potential PET-MAD (140 atoms): 1,670 s on 16 vCPUs (AMD EPYC).", "anneals by molecular dynamics, and relaxations with a learned potential, and not DFT (120 atoms): 63 s on one shared H100.", "relaxations with a learned potential, and not DFT (120 atoms): 1 s on one shared H100.", "rev-vdW-DF2 relaxation of a slab in our DFT code, 4 runs (120 atoms): 158 to 213 s each on 16 vCPUs (AMD EPYC).", "rev-vdW-DF2 single point on a slab in our DFT code, with a search for lower electronic states, 4 runs (120 to 137 atoms): 68 to 855 s each on 16 vCPUs (AMD EPYC, Intel Xeon).", "a search for a fragment's poses with the learned potential PET-MAD (117 atoms): 899 s on 16 vCPUs (AMD EPYC).", "a search for a step's saddles with the learned potential PET-MAD, 3 runs (117 to 137 atoms): 1,366 to 2,676 s each on 16 vCPUs (AMD EPYC, Intel Xeon).", "a search for a fragment's poses among spectators with the learned potential PET-MAD (137 atoms): 1,499 s on 16 vCPUs (Intel Xeon).", "rev-vdW-DF2 search for a saddle and its ends in our DFT code, with the learned potential PET-MAD choosing the steps, 2 runs (137 atoms): 4,279 to 4,978 s each on 16 vCPUs (AMD EPYC, Intel Xeon).", "r²SCAN+rVV10 single point on a slab in our DFT code, with a search for lower electronic states, 2 runs (120 to 137 atoms): 379 to 395 s each on 16 vCPUs (AMD EPYC, Intel Xeon).", "optB88-vdW single point on a slab in our DFT code, with a search for lower electronic states, 2 runs (120 to 137 atoms): 85 to 132 s each on 16 vCPUs (AMD EPYC, Intel Xeon).", "RPBE single point on a slab in our DFT code, with a search for lower electronic states, 2 runs (120 to 137 atoms): 63 to 113 s each on 16 vCPUs (AMD EPYC, Intel Xeon).", "rev-vdW-DF2 force constants of an adsorbate by finite differences in our DFT code, 3 runs (137 atoms): 1,543 to 5,028 s each on 16 vCPUs (Intel Xeon)."]}